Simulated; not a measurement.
{"material": "amorphous Nb₂Zr₂O₉ on monolayer WSe₂", "family": "amorphous insulators on monolayer channels", "design": {"channel": "WSe2", "host": "Zr", "guest": "Nb", "share": 0.5, "nitrogen": 0}, "what": "one periodic stack of amorphous Nb₂Zr₂O₉ and monolayer WSe₂, with two interfaces", "formula": "Nb18W12Zr18H8O85Se24", "method": "A stack is periodic, with one perfect trigonal prismatic sheet of 12 formula units between the two faces of a film of the insulator. The film was melted and quenched alone by the learned potential PET-MAD, with every mass set to 25 u, and four hydrogens on each face, which extra anions balance (two H₂O in an oxide). Restraints kept it within 21 Å, the anions apart, and each hydrogen on an anion near its face. That potential, with D3's dispersion, laid the sheet on the film and set the stack's height. Then r²SCAN+rVV10 relaxed its atoms for up to about eight steps at Γ, and r²SCAN at one other k-point lined up the sheet and the film's middle by the potentials at their atoms. The insulator's edges are medians over 6 cells of the glass alone, which PET-MAD quenched and r²SCAN relaxed. They are from PBE0 with 1/ε∞ of exact exchange, in one snapshot of PET-MAD's zero-point and 300 K vibrations. The sheet is cut from the 2H crystal, as r²SCAN+rVV10 relaxes that. Its edges are the free sheet's in HSE06, each moved as spin–orbit coupling moves r²SCAN's. The code is our DFT code, but for the crystal, the spin–orbit shifts and the glass's ε∞, which are VASP's.", "check_against_measurements": {"summary": "This method failed its check, against 20 barriers for holes by photoemission on MoS₂ and WS₂ of one or more layers. A change of insulator was 1.31 eV off (root mean square), where 0.5 was allowed and predicting no change gives 1.28. The values were 1.0 eV off, and the worst, one each of TiO₂ and ZnO, 2.5 eV. Three changes of channel on silica were 0.95 eV off, against 0.57. Six conduction edges by internal photoemission were from 0.4 eV too low to 1.4 eV too high. These figures are from before hydrogen was tethered to the anions in the melt. The channel's gap, which the barrier for electrons subtracts, is unchecked, as are the density, the permittivity and the bonds.", "properties": {}}, "caveats": ["The barriers rest on the dipoles of the film's faces, which the potential and the assumed amount of hydrogen set, and the standard errors leave that out. The potential feels no long-range field, and nothing keeps a film unpolarised. So a stack's barriers are for the film's middle, between faces whose own can differ by 2 eV. An insulator that is grown on a sheet may meet it quite differently, and its screening of the sheet's gap isn't included.", "A stack has a gap if r²SCAN gives it over 0.3 eV at its one k-point. The others are averaged in, and the mean is unsound if they are the majority.", "By our own rule, a cell is partly crystallised if its cations' strongest Bragg peak is over half a perfect crystal's. Glassy ones have 0.15 to 0.4 of it, and some lie between.", "The hybrid's gaps of these glasses can miss those of real films by about 2 eV either way. Silica's is 9.9 eV against a measured 8.9 (Afanas'ev and Stesmans, 2000).", "The quick quench leaves defects in some films, such as molecules of water, or silicon with under four anions."], "this_stack": {"electron_barrier_ev": 0.708, "hole_barrier_ev": 2.874, "r2scan_gap_at_one_k_point_ev": 2.155}, "mean_of_all_stacks": {"electron_barrier_ev": 0.132, "hole_barrier_ev": 3.449, "percent_with_a_gap": 100.0}, "partly_crystallised": false, "strongest_bragg_peak_of_the_cations": 0.215, "closest_pair_across_without_hydrogen": {"atoms": "Se–O", "angstrom": 3.18}, "hydrogens_on_no_anion": 0, "oxygens_with_two_or_more_hydrogens": 1, "quench_ps": 13.8, "structure_from_learned_potential": {"lattice_angstrom": [[11.424, 0.0, 0.0], [-5.712, 9.894, 0.0], [0.0, 0.0, 23.719]], "sites_fractional": [["W", 0.1772, 0.675, 0.0725], ["Se", 0.8448, 0.3417, 0.0047], ["Se", 0.8448, 0.3428, 0.1442], ["W", 0.344, 0.0105, 0.0729], ["Se", 0.0099, 0.6754, 0.0033], ["Se", 0.0124, 0.676, 0.1432], ["W", 0.1776, 0.1759, 0.0741], ["Se", 0.8447, 0.8429, 0.0044], ["Se", 0.8449, 0.8426, 0.1441], ["W", 0.3435, 0.5083, 0.0736], ["Se", 0.0115, 0.176, 0.0041], ["Se", 0.0113, 0.1761, 0.1446], ["W", 0.513, 0.8431, 0.0727], ["Se", 0.1775, 0.5078, 0.0029], ["Se", 0.1783, 0.5108, 0.1438], ["W", 0.5105, 0.3426, 0.0746], ["Se", 0.1771, 0.0097, 0.0033], ["Se", 0.1782, 0.0094, 0.1439], ["W", 0.6778, 0.6757, 0.0743], ["Se", 0.3443, 0.3417, 0.0039], ["Se", 0.3437, 0.3428, 0.1445], ["W", 0.845, 0.0097, 0.0742], ["Se", 0.5117, 0.6749, 0.0033], ["Se", 0.5101, 0.6756, 0.1431], ["W", 0.6782, 0.175, 0.0744], ["Se", 0.3452, 0.8433, 0.0026], ["Se", 0.3452, 0.8436, 0.1407], ["W", 0.8447, 0.5096, 0.0741], ["Se", 0.5132, 0.1773, 0.0047], ["Se", 0.5105, 0.1753, 0.1441], ["W", 0.0116, 0.8427, 0.0738], ["Se", 0.6771, 0.5088, 0.0048], ["Se", 0.678, 0.5093, 0.1444], ["W", 0.0124, 0.3427, 0.0743], ["Se", 0.6798, 0.0102, 0.0035], ["Se", 0.6775, 0.0082, 0.144], ["Zr", 0.062, 0.8502, 0.4317], ["Zr", 0.6444, 0.2913, 0.8604], ["O", 0.0238, 0.8803, 0.5984], ["Zr", 0.3297, 0.8285, 0.4397], ["Zr", 0.1698, 0.6627, 0.3228], ["Nb", 0.862, 0.3761, 0.3906], ["O", 0.1638, 0.4304, 0.5413], ["O", 0.2861, 0.6141, 0.7386], ["O", 0.7966, 0.7305, 0.8712], ["O", 0.3407, 0.2495, 0.5613], ["O", 0.8928, 0.5628, 0.5113], ["O", 0.4959, 0.9518, 0.75], ["O", 0.7396, 0.7846, 0.4329], ["O", 0.4105, 0.4976, 0.5654], ["O", 0.7281, 0.9388, 0.3646], ["Zr", 0.2224, 0.3247, 0.5962], ["Zr", 0.3627, 0.4833, 0.7095], ["O", 0.0188, 0.7144, 0.2827], ["O", 0.6212, 0.4785, 0.8354], ["Zr", 0.9108, 0.9332, 0.8208], ["O", 0.6668, 0.57, 0.3776], ["O", 0.7923, 0.7413, 0.2976], ["O", 0.071, 0.9245, 0.8411], ["O", 0.7899, 0.746, 0.7728], ["O", 0.973, 0.2889, 0.7453], ["Zr", 0.8266, 0.5785, 0.8107], ["Nb", 0.6824, 0.2403, 0.5965], ["O", 0.1158, 0.4967, 0.8491], ["O", 0.6233, 0.8379, 0.2674], ["Nb", 0.7964, 0.993, 0.4409], ["Zr", 0.1862, 0.1742, 0.7512], ["Zr", 0.5797, 0.339, 0.707], ["O", 0.7289, 0.4559, 0.289], ["O", 0.221, 0.2113, 0.8378], ["O", 0.2257, 0.4764, 0.6511], ["O", 0.9646, 0.3877, 0.4513], ["Zr", 0.3435, 0.1099, 0.5064], ["O", 0.0618, 0.9828, 0.3831], ["Nb", 0.9191, 0.689, 0.5791], ["O", 0.694, 0.0746, 0.4534], ["O", 0.8901, 0.0378, 0.8814], ["O", 0.347, 0.8578, 0.6507], ["O", 0.0289, 0.6781, 0.8202], ["O", 0.494, 0.6577, 0.3437], ["O", 0.6663, 0.3935, 0.6233], ["O", 0.2579, 0.2758, 0.6754], ["O", 0.3291, 0.8873, 0.844], ["Nb", 0.5801, 0.093, 0.3931], ["Zr", 0.5412, 0.9591, 0.8299], ["Nb", 0.994, 0.9925, 0.5479], ["Nb", 0.8347, 0.6062, 0.3231], ["O", 0.964, 0.129, 0.4238], ["O", 0.5242, 0.2149, 0.3611], ["O", 0.1951, 0.3618, 0.4177], ["O", 0.2187, 0.3783, 0.7684], ["O", 0.4746, 0.9222, 0.3697], ["O", 0.455, 0.8212, 0.5057], ["Nb", 0.3387, 0.598, 0.5219], ["O", 0.4139, 0.4074, 0.355], ["O", 0.7445, 0.5092, 0.7357], ["O", 0.7378, 0.0791, 0.7917], ["Nb", 0.1736, 0.8524, 0.806], ["O", 0.3588, 0.6964, 0.5955], ["O", 0.9114, 0.6691, 0.4033], ["Zr", 0.7576, 0.6126, 0.4634], ["Nb", 0.7911, 0.2377, 0.7546], ["Zr", 0.2043, 0.6554, 0.6649], ["O", 0.7181, 0.6088, 0.5514], ["O", 0.8379, 0.667, 0.6491], ["O", 0.1998, 0.6449, 0.4938], ["Nb", 0.6742, 0.7546, 0.3517], ["Nb", 0.3115, 0.5091, 0.3727], ["Zr", 0.0176, 0.4886, 0.5258], ["O", 0.5588, 0.4415, 0.4743], ["O", 0.8282, 0.9628, 0.5193], ["O", 0.0407, 0.5385, 0.716], ["O", 0.3658, 0.9884, 0.5639], ["O", 0.994, 0.0453, 0.7537], ["Nb", 0.1534, 0.1786, 0.3941], ["O", 0.2828, 0.6607, 0.39], ["O", 0.3406, 0.2159, 0.4305], ["O", 0.4148, 0.508, 0.8664], ["O", 0.2219, 0.9006, 0.4809], ["O", 0.0463, 0.1486, 0.5891], ["O", 0.6893, 0.7975, 0.6607], ["O", 0.8338, 0.3819, 0.8067], ["O", 0.7274, 0.4037, 0.4188], ["O", 0.9639, 0.5121, 0.3379], ["Nb", 0.6993, 0.671, 0.6959], ["O", 0.0507, 0.6296, 0.599], ["O", 0.1647, 0.2082, 0.3233], ["O", 0.1957, 0.8053, 0.7314], ["O", 0.7269, 0.247, 0.6821], ["O", 0.2587, 0.0423, 0.7601], ["O", 0.5372, 0.4945, 0.6661], ["O", 0.41, 0.5861, 0.4554], ["Nb", 0.3987, 0.3428, 0.8423], ["O", 0.9311, 0.7957, 0.5032], ["O", 0.5354, 0.6274, 0.7528], ["O", 0.2037, 0.4979, 0.3128], ["O", 0.6187, 0.1171, 0.8842], ["O", 0.5641, 0.2455, 0.5394], ["Nb", 0.4517, 0.8968, 0.5794], ["O", 0.4587, 0.057, 0.4534], ["O", 0.422, 0.3385, 0.7604], ["Nb", 0.5164, 0.3601, 0.397], ["O", 0.8073, 0.4796, 0.8948], ["O", 0.3046, 0.7734, 0.2668], ["O", 0.7638, 0.2084, 0.3574], ["O", 0.6218, 0.0445, 0.5975], ["O", 0.4654, 0.1644, 0.6646], ["O", 0.131, 0.06, 0.4943], ["O", 0.8516, 0.3217, 0.5677], ["O", 0.5896, 0.2275, 0.7784], ["O", 0.5865, 0.8193, 0.8524], ["Zr", 0.3783, 0.9966, 0.7098], ["Zr", 0.5929, 0.6552, 0.8327], ["O", 0.4617, 0.2561, 0.8892], ["Zr", 0.5449, 0.422, 0.5645], ["O", 0.1818, 0.8047, 0.3807], ["Nb", 0.1109, 0.4699, 0.7692], ["H", 0.0455, 0.8062, 0.2729], ["H", 0.5468, 0.8464, 0.2798], ["H", 0.5843, 0.7668, 0.2392], ["H", 0.3143, 0.8273, 0.2342], ["H", 0.8915, 0.4801, 0.8999], ["H", 0.8096, 0.7278, 0.9114], ["H", 0.1842, 0.4852, 0.8682], ["H", 0.8385, 0.0833, 0.8807]]}, "structure_after_r2scan": {"lattice_angstrom": [[11.424, 0.0, 0.0], [-5.712, 9.894, 0.0], [0.0, 0.0, 23.719]], "sites_fractional": [["W", 0.2642, 0.7192, 0.0727], ["Se", 0.9321, 0.3866, 0.0033], ["Se", 0.9316, 0.3865, 0.1442], ["W", 0.4306, 0.0541, 0.0723], ["Se", 0.0972, 0.7196, 0.0025], ["Se", 0.0985, 0.72, 0.1434], ["W", 0.2639, 0.2193, 0.0732], ["Se", 0.9318, 0.887, 0.0029], ["Se", 0.9322, 0.8878, 0.144], ["W", 0.4299, 0.553, 0.0732], ["Se", 0.0978, 0.22, 0.0024], ["Se", 0.0977, 0.2196, 0.1439], ["W", 0.5987, 0.8877, 0.0724], ["Se", 0.2639, 0.5526, 0.0023], ["Se", 0.2644, 0.5537, 0.144], ["W", 0.5978, 0.3879, 0.074], ["Se", 0.2632, 0.0529, 0.0021], ["Se", 0.265, 0.0534, 0.1436], ["W", 0.7659, 0.7207, 0.0736], ["Se", 0.4308, 0.3871, 0.0035], ["Se", 0.43, 0.3867, 0.1441], ["W", 0.9311, 0.0537, 0.073], ["Se", 0.5983, 0.7193, 0.0026], ["Se", 0.5978, 0.7199, 0.1425], ["W", 0.7649, 0.22, 0.0736], ["Se", 0.4306, 0.8862, 0.0022], ["Se", 0.4319, 0.888, 0.1421], ["W", 0.9314, 0.5532, 0.0736], ["Se", 0.5996, 0.2228, 0.0035], ["Se", 0.5972, 0.2199, 0.1437], ["W", 0.0983, 0.8869, 0.0732], ["Se", 0.765, 0.5538, 0.0039], ["Se", 0.7653, 0.5541, 0.1444], ["W", 0.0985, 0.3867, 0.0735], ["Se", 0.765, 0.0545, 0.0025], ["Se", 0.7645, 0.053, 0.1438], ["Zr", 0.0447, 0.8518, 0.4348], ["Zr", 0.6037, 0.2467, 0.8653], ["O", 0.984, 0.8782, 0.6003], ["Zr", 0.3068, 0.8194, 0.4411], ["Zr", 0.1484, 0.6656, 0.3214], ["Nb", 0.8384, 0.375, 0.39], ["O", 0.1367, 0.4285, 0.5464], ["O", 0.2328, 0.5825, 0.7474], ["O", 0.7892, 0.6875, 0.8743], ["O", 0.3157, 0.2459, 0.5623], ["O", 0.8703, 0.5661, 0.5085], ["O", 0.5653, 0.9971, 0.746], ["O", 0.7073, 0.781, 0.4327], ["O", 0.3881, 0.4985, 0.5639], ["O", 0.7076, 0.9399, 0.3648], ["Zr", 0.2039, 0.3231, 0.6008], ["Zr", 0.3259, 0.4642, 0.7223], ["O", 0.9965, 0.718, 0.282], ["O", 0.5955, 0.446, 0.839], ["Zr", 0.8865, 0.8965, 0.8324], ["O", 0.6423, 0.5715, 0.3763], ["O", 0.764, 0.7406, 0.2966], ["O", 0.0546, 0.884, 0.8453], ["O", 0.7628, 0.7117, 0.7771], ["O", 0.9181, 0.2404, 0.7264], ["Zr", 0.8042, 0.5409, 0.8058], ["Nb", 0.6556, 0.2319, 0.5937], ["O", 0.0413, 0.4358, 0.8451], ["O", 0.5849, 0.837, 0.2696], ["Nb", 0.7711, 0.9877, 0.4419], ["Zr", 0.1531, 0.1482, 0.7539], ["Zr", 0.5388, 0.3201, 0.705], ["O", 0.7071, 0.4528, 0.2929], ["O", 0.1944, 0.1928, 0.8406], ["O", 0.2341, 0.4835, 0.654], ["O", 0.9329, 0.3814, 0.4526], ["Zr", 0.3201, 0.0999, 0.5087], ["O", 0.0529, 0.983, 0.3827], ["Nb", 0.8903, 0.6867, 0.5796], ["O", 0.6703, 0.0727, 0.4543], ["O", 0.9035, 0.0267, 0.8894], ["O", 0.3871, 0.8532, 0.6642], ["O", 0.0092, 0.6485, 0.8019], ["O", 0.4654, 0.651, 0.3437], ["O", 0.6144, 0.3718, 0.6223], ["O", 0.221, 0.2559, 0.679], ["O", 0.3371, 0.8773, 0.8142], ["Nb", 0.5556, 0.0842, 0.3942], ["Zr", 0.5588, 0.9439, 0.8291], ["Nb", 0.9685, 0.9929, 0.5473], ["Nb", 0.8115, 0.6085, 0.3235], ["O", 0.9433, 0.1165, 0.4267], ["O", 0.5004, 0.2093, 0.364], ["O", 0.1656, 0.3565, 0.4176], ["O", 0.1551, 0.3394, 0.7682], ["O", 0.4526, 0.913, 0.371], ["O", 0.4272, 0.81, 0.51], ["Nb", 0.3095, 0.591, 0.5221], ["O", 0.3858, 0.4003, 0.3559], ["O", 0.7051, 0.4843, 0.7342], ["O", 0.7455, 0.1051, 0.8169], ["Nb", 0.1538, 0.8306, 0.7988], ["O", 0.292, 0.6886, 0.5915], ["O", 0.8883, 0.678, 0.4018], ["Zr", 0.7351, 0.614, 0.4622], ["Nb", 0.744, 0.1927, 0.7482], ["Zr", 0.189, 0.6472, 0.669], ["O", 0.6916, 0.6013, 0.5505], ["O", 0.8018, 0.6538, 0.6492], ["O", 0.1702, 0.6329, 0.4885], ["Nb", 0.6458, 0.7534, 0.3505], ["Nb", 0.2825, 0.5036, 0.3717], ["Zr", 0.9933, 0.4904, 0.5267], ["O", 0.5346, 0.4419, 0.472], ["O", 0.7995, 0.9565, 0.5206], ["O", 0.0096, 0.504, 0.6978], ["O", 0.3347, 0.9803, 0.5738], ["O", 0.9637, 0.0077, 0.7646], ["Nb", 0.1351, 0.1764, 0.3949], ["O", 0.258, 0.658, 0.3874], ["O", 0.3213, 0.2128, 0.4336], ["O", 0.3967, 0.4879, 0.8699], ["O", 0.2002, 0.8891, 0.4859], ["O", 0.0257, 0.1518, 0.5862], ["O", 0.6542, 0.7838, 0.6717], ["O", 0.8371, 0.3743, 0.7811], ["O", 0.7082, 0.4115, 0.4169], ["O", 0.9446, 0.5171, 0.3399], ["Nb", 0.6661, 0.6515, 0.7], ["O", 0.0202, 0.6317, 0.5961], ["O", 0.1395, 0.2075, 0.3245], ["O", 0.1797, 0.7983, 0.7194], ["O", 0.6792, 0.2311, 0.6777], ["O", 0.2282, 0.0154, 0.7622], ["O", 0.4988, 0.4798, 0.6726], ["O", 0.3749, 0.5792, 0.4537], ["Nb", 0.3728, 0.319, 0.8473], ["O", 0.905, 0.7959, 0.5027], ["O", 0.5043, 0.6078, 0.7621], ["O", 0.1756, 0.4952, 0.3116], ["O", 0.5564, 0.0636, 0.8882], ["O", 0.5352, 0.238, 0.5352], ["Nb", 0.4234, 0.8903, 0.5845], ["O", 0.4316, 0.0453, 0.4544], ["O", 0.3843, 0.3177, 0.7649], ["Nb", 0.4934, 0.3576, 0.3966], ["O", 0.7927, 0.4219, 0.8827], ["O", 0.2938, 0.7764, 0.2682], ["O", 0.737, 0.2065, 0.3579], ["O", 0.6017, 0.0431, 0.5891], ["O", 0.4151, 0.1326, 0.676], ["O", 0.11, 0.0495, 0.4945], ["O", 0.8265, 0.3248, 0.5682], ["O", 0.566, 0.2135, 0.7821], ["O", 0.6361, 0.8226, 0.8476], ["Zr", 0.3824, 0.9814, 0.7227], ["Zr", 0.5824, 0.6266, 0.8379], ["O", 0.4301, 0.2242, 0.8932], ["Zr", 0.5166, 0.4164, 0.5601], ["O", 0.161, 0.8035, 0.3831], ["Nb", 0.0402, 0.424, 0.7614], ["H", 0.0246, 0.8112, 0.2739], ["H", 0.4922, 0.8186, 0.276], ["H", 0.5783, 0.783, 0.2369], ["H", 0.315, 0.8216, 0.2323], ["H", 0.878, 0.4206, 0.8818], ["H", 0.8029, 0.6668, 0.9126], ["H", 0.1173, 0.4338, 0.8618], ["H", 0.8809, 0.097, 0.8842]]}, "definitions": "The barrier for holes is the channel's valence edge less the insulator's, and that for electrons is the insulator's conduction edge less the channel's. By our own rule, the glass's valence edge passes over one filled level for every 20 anions, which in oxides usually puts it 0.2 to 0.7 eV under the highest, and with nitrogen can put it further. Its conduction edge passes over up to as many empty levels that are spread over fewer than ten atoms.", "run_times": ["r²SCAN and HSE06 on the channel in our DFT code, 2 runs (3 to 12 atoms): 24 to 45 s each on 16 vCPUs (AMD EPYC, Intel Xeon).", "melt, quench and vibrations of the glass with PET-MAD, 6 runs (104 atoms): 1,375 to 3,407 s each on 4 vCPUs (AMD EPYC).", "r²SCAN relaxation of the glass in our DFT code, 6 runs (104 atoms): 131 to 710 s each on 16 vCPUs (AMD EPYC, Intel Xeon).", "levels of the glass in our DFT code, once with HSE06 and twice with dielectric-dependent PBE0, 6 runs (104 atoms): 234 to 483 s each on 16 vCPUs (AMD EPYC, Intel Xeon).", "melt and quench of the film with PET-MAD, 16 runs (129 atoms): 1,500 to 3,827 s each on 4 vCPUs (AMD EPYC, Intel Xeon).", "relaxation of the sheet on the film with PET-MAD and D3, 16 runs (165 atoms): 243 to 749 s each on 4 vCPUs (AMD EPYC, Intel Xeon).", "r²SCAN+rVV10 relaxation of the stack in our DFT code, 16 runs (165 atoms): 70 to 288 s each on 16 vCPUs (AMD EPYC, Intel Xeon)."]}